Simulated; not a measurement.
{"material": "amorphous SiO₂/largely crystalline HfO₂ with an oxide layer of 50% Ga and 50% Lu", "family": "dipole layers between amorphous silica and largely crystalline hafnia", "design": {"dopant": "Ga", "codopant": "Lu", "share": 50}, "added_cations_1e14_per_cm2": {"Ga": 3.63, "Lu": 3.63}, "method": "Learned potentials made this structure. NEP89 quenched the two films, and PET-MAD relaxed them, and then, with every mass set to 25 u, melted the middle of the stack at 5000 K, held it at 3200 K for 4.5 ps, cooled it to 1400 K in 9 ps and then to 100 K, and relaxed it. r²SCAN at 500 eV (PAW, Γ point, dipole correction) then relaxed it for up to 12 steps, towards 0.12 eV/Å. Atoms tagged 0 stayed where the potentials put them, and those tagged 2 moved as one body. The undoped stacks' and crystalline oxides' values were calculated beforehand in the DFT code, with the same PAW files. A threshold shift is the vacuum step of a blank, which is the same stack with a layer of HfO₂, less this stack's.", "check_against_measurements": "This method missed its check: for six elements, differences between mean shifts were 0.32 V off, where 0.25 was allowed and predicting no change gives 0.44. That supports a large change's direction, and not its size. The other quantities are unchecked. No measured shift was compared for Ga. No measured shift was compared for Lu.", "limits": "There is no silicon channel, gate metal or fixed charge, and the layer was put at the interface by hand. The potentials have no explicit long-range electrostatics. PET-MAD's energies favour large dipoles more than r²SCAN's do, so it probably exaggerates differences between layers. The slab's free faces can set its gap. The melt's height is fixed by an assumed volume for each oxide, which the added thickness mostly repeats.", "note": "This is one small glass. Its step scatters from glass to glass by 0.6 to 1.2 V, depending on the layer, so only the mean of many is a prediction. A state's shares are as the DFT code divides it among the atoms, and another division would give other shares.", "zero_of_the_shifts": "The blank only adds HfO₂ to HfO₂, which should shift nothing, yet its vacuum step lies 0.26 ± 0.05 V from that of the stack with no layer, for an unknown cause. So the zero of these shifts is unsure by about that much, and those from the blank were mostly more negative than the measured ones.", "threshold_shift_of_all_cells_V": {"mean": 0.022, "standard_error": 0.071, "cells": 127, "mean_from_the_stack_with_no_layer": 0.288}, "r2SCAN": {"vacuum_step_hafnia_less_silica_eV": -1.039, "slab_gap_eV": 4.139, "highest_filled_state_shares": {"Si": 0.01, "O": 0.94, "Hf": 0.04, "Ga": 0.0, "Lu": 0.01}, "lowest_empty_state_shares": {"Si": 0.04, "O": 0.58, "Hf": 0.14, "Ga": 0.2, "Lu": 0.05}, "threshold_shift_V": -0.501, "largest_force_left_eV_per_angstrom": 0.093, "dopants": {"Ga": {"effective_coordination_number": 4.03, "oxygen_bond_angstrom": 1.876, "share_of_its_oxygens_on_Si": 0.43, "share_of_its_oxygens_on_Hf": 0.5}, "Lu": {"effective_coordination_number": 5.63, "oxygen_bond_angstrom": 2.251, "share_of_its_oxygens_on_Si": 0.4, "share_of_its_oxygens_on_Hf": 0.8}}, "Si_O_Si_bridges": 40, "oxygens_on_one_Si": 16, "O_O_bonds": 0}, "structure_from_the_learned_potentials": {"cell_angstrom": [10.5, 10.5, 29.0], "elements": "Si O Si O O O O Si Si Si O Si Si O O O O O Si O O O Si Si O O Si O O Si Si O Si O O O O O Si O O Si O O O O O Si Si O O O O Si Si O O O O O O Si Si O O O O Si O Si O O O Hf Hf O Hf Hf O Hf Hf O O O O O O O O O Hf Hf Hf O O O O O O O Hf Hf Hf Hf O O O O Hf O O O Hf O O Hf O O O O O Hf O O O O O Hf O O O O Hf O Hf Hf Hf Hf O O O O O Hf Ga O Ga O Lu Lu Lu O O O O O Ga O Ga O O O O Lu", "tags": "11111001000011011001110101010110000100111000010100101100000111001011101122211121121121111122211112121112121211111212221211212212111211111211122111111111111111111111", "positions_angstrom": [[6.447, 6.559, 9.727], [4.798, 5.734, 13.873], [3.439, 2.22, 10.424], [9.248, 7.957, 14.874], [7.048, 0.704, 9.308], [4.228, 0.771, 5.974], [3.615, 0.023, 8.328], [0.756, 5.54, 9.698], [8.544, 1.323, 6.09], [1.654, 8.799, 6.594], [7.317, 7.693, 6.071], [6.32, 3.353, 6.126], [7.175, 4.147, 11.449], [5.232, 0.599, 13.985], [10.498, 6.438, 8.515], [7.172, 5.671, 10.87], [10.065, 5.546, 13.644], [3.289, 8.769, 6.425], [4.272, 9.977, 6.943], [7.075, 6.167, 15.64], [7.138, 10.488, 11.851], [8.623, 3.883, 12.1], [1.027, 1.058, 5.805], [6.256, 2.108, 9.151], [3.034, 5.487, 7.991], [4.788, 1.768, 9.692], [7.544, 6.204, 6.714], [2.182, 6.172, 10.253], [8.376, 9.32, 7.954], [6.549, 0.576, 14.882], [10.064, 4.528, 12.402], [3.107, 3.1, 7.1], [0.102, 6.146, 6.935], [7.594, 2.522, 5.541], [7.888, 10.376, 5.674], [2.931, 1.81, 14.526], [9.104, 5.886, 6.407], [1.35, 9.315, 8.136], [3.363, 8.759, 16.008], [9.354, 10.38, 10.216], [6.466, 8.12, 10.105], [2.081, 4.222, 7.635], [1.308, 1.248, 7.411], [0.946, 4.78, 6.628], [2.177, 1.953, 5.027], [0.625, 3.265, 12.702], [8.712, 1.345, 7.734], [8.164, 8.578, 13.833], [7.343, 9.203, 6.674], [6.665, 4.953, 6.133], [8.343, 4.087, 14.995], [1.139, 9.95, 5.547], [6.156, 0.56, 16.483], [3.457, 5.402, 9.585], [8.544, 0.18, 8.858], [5.803, 9.532, 7.066], [6.145, 2.661, 7.604], [0.892, 7.412, 6.286], [7.179, 6.339, 8.292], [10.399, 5.313, 11.02], [1.15, 4.078, 9.001], [0.328, 1.689, 13.06], [2.012, 0.276, 8.522], [4.918, 3.121, 5.289], [3.46, 3.868, 10.223], [10.025, 1.533, 5.445], [2.171, 1.268, 9.861], [8.744, 0.027, 11.749], [6.91, 3.201, 10.157], [3.613, 2.255, 5.8], [4.884, 6.078, 9.749], [9.183, 9.312, 12.784], [2.018, 9.679, 22.124], [9.024, 8.008, 23.254], [0.285, 5.571, 21.646], [0.044, 6.293, 19.618], [9.02, 2.652, 21.05], [5.456, 2.786, 17.109], [9.034, 4.582, 22.152], [9.217, 5.921, 15.433], [5.165, 7.983, 19.653], [7.275, 6.763, 23.382], [5.567, 4.5, 17.944], [7.292, 1.201, 20.824], [5.523, 1.616, 22.829], [1.948, 1.408, 19.204], [6.181, 9.637, 18.857], [5.46, 7.272, 17.826], [8.205, 7.736, 17.616], [3.578, 2.048, 17.293], [3.766, 0.28, 22.661], [7.267, 0.28, 22.673], [5.522, 8.016, 23.248], [8.772, 9.907, 19.391], [3.764, 3.609, 20.611], [0.094, 1.559, 14.725], [0.222, 3.079, 16.937], [3.777, 9.202, 23.964], [8.784, 5.009, 17.538], [9.025, 1.612, 22.844], [0.087, 0.416, 18.734], [8.892, 2.409, 16.0], [3.74, 0.499, 18.79], [3.785, 5.574, 21.644], [3.866, 6.379, 19.802], [2.024, 1.616, 22.826], [7.308, 6.498, 19.739], [2.014, 7.109, 21.448], [6.956, 5.863, 17.802], [3.496, 9.07, 19.589], [9.177, 1.97, 19.116], [3.836, 1.112, 20.845], [2.056, 2.58, 20.998], [5.535, 4.588, 22.141], [6.148, 3.944, 12.694], [0.264, 0.278, 22.671], [5.516, 7.108, 21.442], [3.775, 6.761, 23.385], [7.761, 1.559, 14.596], [0.27, 9.198, 23.973], [5.435, 3.389, 15.198], [7.445, 0.84, 18.723], [7.264, 9.201, 23.973], [0.311, 3.743, 20.325], [2.034, 4.586, 22.143], [0.275, 6.757, 23.391], [5.496, 1.74, 19.016], [7.29, 5.572, 21.644], [7.289, 3.698, 20.57], [0.454, 8.867, 18.884], [0.365, 5.923, 16.505], [5.524, 9.681, 22.112], [3.355, 0.251, 13.332], [1.274, 0.416, 16.938], [1.957, 2.259, 16.179], [9.11, 7.936, 19.376], [5.53, 2.696, 21.05], [2.021, 8.011, 23.253], [3.601, 1.96, 12.027], [4.777, 8.314, 15.296], [0.209, 1.135, 20.877], [9.028, 7.105, 21.446], [9.018, 9.675, 22.127], [0.113, 4.625, 18.306], [6.117, 9.02, 11.6], [9.223, 0.403, 16.941], [2.219, 5.67, 16.43], [2.039, 5.15, 18.214], [2.055, 7.349, 19.172], [0.133, 9.973, 15.476], [6.397, 8.848, 16.81], [6.947, 7.789, 13.057], [3.867, 9.779, 17.13], [7.456, 2.496, 17.362], [7.3, 9.569, 14.82], [2.597, 4.212, 15.419], [6.531, 4.717, 14.458], [2.416, 9.442, 14.832], [5.096, 7.486, 13.69], [1.389, 0.511, 12.772], [2.622, 7.472, 16.711], [4.495, 8.877, 12.503], [9.439, 1.348, 12.316], [3.957, 3.629, 13.691]]}, "structure_after_r2SCAN": {"cell_angstrom": [10.5, 10.5, 29.0], "elements": "Si O Si O O O O Si Si Si O Si Si O O O O O Si O O O Si Si O O Si O O Si Si O Si O O O O O Si O O Si O O O O O Si Si O O O O Si Si O O O O O O Si Si O O O O Si O Si O O O Hf Hf O Hf Hf O Hf Hf O O O O O O O O O Hf Hf Hf O O O O O O O Hf Hf Hf Hf O O O O Hf O O O Hf O O Hf O O O O O Hf O O O O O Hf O O O O Hf O Hf Hf Hf Hf O O O O O Hf Ga O Ga O Lu Lu Lu O O O O O Ga O Ga O O O O Lu", "tags": "11111001000011011001110101010110000100111000010100101100000111001011101122211121121121111122211112121112121211111212221211212212111211111211122111111111111111111111", "positions_angstrom": [[6.439, 6.615, 9.709], [4.692, 5.822, 13.732], [3.431, 2.253, 10.382], [9.113, 8.029, 14.811], [7.052, 0.723, 9.308], [4.228, 0.771, 5.974], [3.615, 0.023, 8.328], [0.76, 5.559, 9.694], [8.544, 1.323, 6.09], [1.654, 8.799, 6.594], [7.317, 7.693, 6.071], [6.32, 3.353, 6.126], [7.148, 4.205, 11.406], [5.134, 0.698, 13.874], [10.498, 6.438, 8.515], [7.161, 5.738, 10.854], [10.036, 5.626, 13.614], [3.289, 8.769, 6.425], [4.272, 9.977, 6.943], [6.931, 6.278, 15.526], [7.104, 10.551, 11.809], [8.588, 3.964, 12.073], [1.027, 1.058, 5.805], [6.26, 2.128, 9.152], [3.034, 5.487, 7.991], [4.79, 1.782, 9.686], [7.544, 6.204, 6.714], [2.186, 6.19, 10.247], [8.376, 9.32, 7.954], [6.446, 0.691, 14.77], [10.024, 4.613, 12.374], [3.107, 3.1, 7.1], [0.102, 6.146, 6.935], [7.594, 2.522, 5.541], [7.888, 10.376, 5.674], [2.827, 1.883, 14.438], [9.104, 5.886, 6.407], [1.35, 9.315, 8.136], [3.244, 8.845, 15.891], [9.354, 10.375, 10.206], [6.446, 8.184, 10.044], [2.081, 4.222, 7.635], [1.308, 1.248, 7.411], [0.946, 4.78, 6.628], [2.177, 1.953, 5.027], [0.594, 3.356, 12.637], [8.712, 1.345, 7.734], [8.062, 8.682, 13.768], [7.343, 9.203, 6.674], [6.665, 4.953, 6.133], [8.215, 4.2, 14.893], [1.139, 9.95, 5.547], [6.04, 0.688, 16.367], [3.466, 5.432, 9.574], [8.544, 0.18, 8.858], [5.803, 9.532, 7.066], [6.145, 2.661, 7.604], [0.892, 7.412, 6.286], [7.179, 6.339, 8.292], [10.378, 5.393, 11.0], [1.154, 4.092, 9.007], [0.262, 1.78, 12.961], [2.012, 0.276, 8.522], [4.918, 3.121, 5.289], [3.474, 3.9, 10.198], [10.025, 1.533, 5.445], [2.168, 1.294, 9.832], [8.705, 0.108, 11.712], [6.921, 3.253, 10.11], [3.613, 2.255, 5.8], [4.878, 6.131, 9.736], [9.145, 9.447, 12.801], [1.858, 9.818, 21.988], [8.864, 8.146, 23.118], [0.125, 5.71, 21.51], [-0.108, 6.422, 19.479], [8.858, 2.786, 20.922], [5.32, 2.898, 16.996], [8.874, 4.72, 22.016], [9.091, 6.016, 15.361], [5.006, 8.106, 19.513], [7.115, 6.901, 23.246], [5.44, 4.605, 17.837], [7.14, 1.339, 20.694], [5.362, 1.754, 22.692], [1.795, 1.556, 19.071], [6.029, 9.761, 18.744], [5.311, 7.387, 17.691], [8.055, 7.868, 17.486], [3.449, 2.154, 17.171], [3.605, 0.418, 22.525], [7.106, 0.418, 22.537], [5.362, 8.155, 23.112], [8.623, 10.034, 19.272], [3.606, 3.744, 20.49], [-0.002, 1.647, 14.612], [0.085, 3.192, 16.812], [3.617, 9.34, 23.828], [8.646, 5.14, 17.418], [8.865, 1.75, 22.708], [-0.054, 0.546, 18.61], [8.764, 2.511, 15.896], [3.588, 0.617, 18.66], [3.625, 5.713, 21.508], [3.71, 6.504, 19.669], [1.864, 1.754, 22.69], [7.15, 6.631, 19.602], [1.853, 7.247, 21.312], [6.799, 5.984, 17.673], [3.328, 9.194, 19.449], [9.036, 2.109, 18.987], [3.673, 1.245, 20.71], [1.903, 2.713, 20.866], [5.375, 4.727, 22.005], [6.079, 4.008, 12.608], [0.104, 0.416, 22.535], [5.355, 7.246, 21.306], [3.614, 6.899, 23.249], [7.663, 1.659, 14.471], [0.11, 9.336, 23.837], [5.313, 3.506, 15.094], [7.296, 0.962, 18.609], [7.104, 9.339, 23.837], [0.149, 3.873, 20.209], [1.874, 4.724, 22.007], [0.115, 6.895, 23.255], [5.347, 1.856, 18.891], [7.13, 5.71, 21.508], [7.129, 3.834, 20.44], [0.302, 8.998, 18.739], [0.243, 6.056, 16.429], [5.364, 9.819, 21.976], [3.255, 0.315, 13.248], [1.161, 0.526, 16.822], [1.831, 2.368, 16.064], [8.957, 8.069, 19.242], [5.37, 2.834, 20.918], [1.861, 8.15, 23.117], [3.549, 2.021, 11.979], [4.651, 8.398, 15.164], [0.054, 1.256, 20.744], [8.868, 7.243, 21.31], [8.858, 9.814, 21.991], [-0.029, 4.73, 18.192], [6.063, 9.108, 11.517], [9.102, 0.524, 16.821], [2.087, 5.764, 16.322], [1.897, 5.229, 18.099], [1.899, 7.466, 19.03], [0.004, 10.065, 15.375], [6.244, 8.973, 16.688], [6.87, 7.886, 12.97], [3.767, 9.878, 16.992], [7.323, 2.616, 17.24], [7.187, 9.675, 14.733], [2.463, 4.31, 15.303], [6.409, 4.827, 14.348], [2.292, 9.522, 14.722], [4.991, 7.572, 13.566], [1.315, 0.61, 12.645], [2.495, 7.571, 16.603], [4.42, 8.971, 12.381], [9.376, 1.469, 12.198], [3.841, 3.71, 13.582]]}, "run_times": ["melt and quench of 2 cells with the learned potential PET-MAD, 64 runs (164 atoms): 2,019 to 6,539 s each on 4 vCPUs (AMD EPYC, Intel Xeon).", "r²SCAN relaxation, 128 runs (164 atoms): 152 to 1,283 s each on 16 vCPUs (AMD EPYC, Intel Xeon).", "HSE06 single point, 3 runs (164 atoms): 629 to 732 s each on 16 vCPUs (AMD EPYC)."]}